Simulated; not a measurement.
{"series": "Ions by the loss of X from CHI2X, in the gas", "what_changes": "the ligand X", "about": "These values are gathered from the members' own records, and the series may have further members that aren't given here. A pair of members is compared in the methods that have both. The methods disagree on it if two put it in opposite orders, each by more than any stated margin, and it's otherwise too close to tell if one is within that margin. Signs are counted likewise. A percentage is null where the mean size is within the margin. Agreement between methods doesn't show that they're right.", "quantities": [{"quantity": "the threshold at 0 K of dissociative attachment, with the electron on what is lost, in eV", "methods_and_checks": ["A threshold is the least energy that an electron has to bring for the parts at rest, with no barrier or resonance calculated, and a negative one means that the step gives out energy. Single points in PySCF, in a triple-zeta basis with diffuse functions (quadruple zeta for CCSD(T)), on ωB97X-D3(BJ) structures, with a shared spin–orbit shift and, unless the value is vertical, zero-point energy. A member may never have been made. Each ion has the lowest form that any start reached. Other isomers weren't searched for, and may lie lower. Thresholds of attachment aren't checked against measurements."], "members": [{"member": "e⁻ + CHFI2 → CHI2 + F⁻ (X = F)", "ωB97M-V": 1.14, "PBE0-D3(BJ)": 1.1, "r²SCAN-D4": 1.03, "B2GP-PLYP-D3(BJ)": 1.0, "CCSD(T)": 1.04}, {"member": "e⁻ + CHClI2 → CHI2 + Cl⁻ (X = Cl)", "ωB97M-V": -0.44, "PBE0-D3(BJ)": -0.47, "r²SCAN-D4": -0.63, "B2GP-PLYP-D3(BJ)": -0.45, "CCSD(T)": -0.46}, {"member": "e⁻ + CHBrI2 → CHI2 + Br⁻ (X = Br)", "ωB97M-V": -0.78, "PBE0-D3(BJ)": -0.83, "r²SCAN-D4": -0.99, "B2GP-PLYP-D3(BJ)": -0.75, "CCSD(T)": -0.81}], "agreement": {"margin": 0.05, "all methods": {"on_each_member's_sign": {"agree": 3, "disagree": 0}, "on_each_pair's_order": {"agree": 3, "disagree": 0}}, "PBE0-D3(BJ) against ωB97M-V": {"on_each_member's_sign": {"agree": 3, "disagree": 0}, "on_each_pair's_order": {"agree": 3, "disagree": 0}, "mean_difference": -0.04, "mean_absolute_difference_as_percent_of_the_mean_size": 5.1, "mean_absolute_difference_in_changes_between_members_as_percent_of_their_mean_size": 1.0}, "r²SCAN-D4 against ωB97M-V": {"on_each_member's_sign": {"agree": 3, "disagree": 0}, "on_each_pair's_order": {"agree": 3, "disagree": 0}, "mean_difference": -0.17, "mean_absolute_difference_as_percent_of_the_mean_size": 21.6, "mean_absolute_difference_in_changes_between_members_as_percent_of_their_mean_size": 5.2}, "B2GP-PLYP-D3(BJ) against ωB97M-V": {"on_each_member's_sign": {"agree": 3, "disagree": 0}, "on_each_pair's_order": {"agree": 3, "disagree": 0}, "mean_difference": -0.04, "mean_absolute_difference_as_percent_of_the_mean_size": 7.6, "mean_absolute_difference_in_changes_between_members_as_percent_of_their_mean_size": 8.9}, "CCSD(T) against ωB97M-V": {"on_each_member's_sign": {"agree": 3, "disagree": 0}, "on_each_pair's_order": {"agree": 3, "disagree": 0}, "mean_difference": -0.05, "mean_absolute_difference_as_percent_of_the_mean_size": 6.4, "mean_absolute_difference_in_changes_between_members_as_percent_of_their_mean_size": 4.2}}}, {"quantity": "the threshold at 0 K of dissociative ionisation, in eV", "methods_and_checks": ["A threshold is the least energy that an electron has to bring for the parts at rest, with no barrier or resonance calculated, and a negative one means that the step gives out energy. Single points in PySCF, in a triple-zeta basis with diffuse functions (quadruple zeta for CCSD(T)), on ωB97X-D3(BJ) structures, with a shared spin–orbit shift and, unless the value is vertical, zero-point energy. A member may never have been made. Each ion has the lowest form that any start reached. Other isomers weren't searched for, and may lie lower. The check that follows covers only the members that are marked as within it. On 16 measured thresholds of dissociative ionisation (of halomethanes, three hydrides and three carbonyls), ωB97M-V is off by a mean of 0.25 eV (2.1%), which passes the limit of 3% that was set beforehand, as do its trends."], "members": [{"member": "e⁻ + CHFI2 → CHI2⁺ + F + 2 e⁻ (X = F)", "note": "It's within the check.", "ωB97M-V": 12.29, "PBE0-D3(BJ)": 12.14, "r²SCAN-D4": 12.12, "B2GP-PLYP-D3(BJ)": 12.03, "CCSD(T)": 12.12}, {"member": "e⁻ + CHClI2 → CHI2⁺ + Cl + 2 e⁻ (X = Cl)", "note": "It's within the check.", "ωB97M-V": 10.97, "PBE0-D3(BJ)": 10.87, "r²SCAN-D4": 10.74, "B2GP-PLYP-D3(BJ)": 10.74, "CCSD(T)": 10.8}, {"member": "e⁻ + CHBrI2 → CHI2⁺ + Br + 2 e⁻ (X = Br)", "note": "It's within the check.", "ωB97M-V": 10.26, "PBE0-D3(BJ)": 10.25, "r²SCAN-D4": 10.14, "B2GP-PLYP-D3(BJ)": 10.16, "CCSD(T)": 10.19}], "agreement": {"margin": 0.05, "all methods": {"on_each_member's_sign": {"agree": 3, "disagree": 0}, "on_each_pair's_order": {"agree": 3, "disagree": 0}}, "PBE0-D3(BJ) against ωB97M-V": {"on_each_member's_sign": {"agree": 3, "disagree": 0}, "on_each_pair's_order": {"agree": 3, "disagree": 0}, "mean_difference": -0.0867, "mean_absolute_difference_as_percent_of_the_mean_size": 0.8, "mean_absolute_difference_in_changes_between_members_as_percent_of_their_mean_size": 6.9}, "r²SCAN-D4 against ωB97M-V": {"on_each_member's_sign": {"agree": 3, "disagree": 0}, "on_each_pair's_order": {"agree": 3, "disagree": 0}, "mean_difference": -0.173, "mean_absolute_difference_as_percent_of_the_mean_size": 1.6, "mean_absolute_difference_in_changes_between_members_as_percent_of_their_mean_size": 5.4}, "B2GP-PLYP-D3(BJ) against ωB97M-V": {"on_each_member's_sign": {"agree": 3, "disagree": 0}, "on_each_pair's_order": {"agree": 3, "disagree": 0}, "mean_difference": -0.197, "mean_absolute_difference_as_percent_of_the_mean_size": 1.8, "mean_absolute_difference_in_changes_between_members_as_percent_of_their_mean_size": 7.9}, "CCSD(T) against ωB97M-V": {"on_each_member's_sign": {"agree": 3, "disagree": 0}, "on_each_pair's_order": {"agree": 3, "disagree": 0}, "mean_difference": -0.137, "mean_absolute_difference_as_percent_of_the_mean_size": 1.2, "mean_absolute_difference_in_changes_between_members_as_percent_of_their_mean_size": 4.9}}}, {"quantity": "the threshold at 0 K of dissociative attachment, with the electron on what remains, in eV", "methods_and_checks": ["A threshold is the least energy that an electron has to bring for the parts at rest, with no barrier or resonance calculated, and a negative one means that the step gives out energy. Single points in PySCF, in a triple-zeta basis with diffuse functions (quadruple zeta for CCSD(T)), on ωB97X-D3(BJ) structures, with a shared spin–orbit shift and, unless the value is vertical, zero-point energy. A member may never have been made. Each ion has the lowest form that any start reached. Other isomers weren't searched for, and may lie lower. Thresholds of attachment aren't checked against measurements."], "members": [{"member": "e⁻ + CHFI2 → CHI2⁻ + F (X = F)", "ωB97M-V": 2.58, "PBE0-D3(BJ)": 2.54, "r²SCAN-D4": 2.52, "B2GP-PLYP-D3(BJ)": 2.52, "CCSD(T)": 2.45}, {"member": "e⁻ + CHClI2 → CHI2⁻ + Cl (X = Cl)", "ωB97M-V": 1.25, "PBE0-D3(BJ)": 1.27, "r²SCAN-D4": 1.15, "B2GP-PLYP-D3(BJ)": 1.23, "CCSD(T)": 1.13}, {"member": "e⁻ + CHBrI2 → CHI2⁻ + Br (X = Br)", "ωB97M-V": 0.55, "PBE0-D3(BJ)": 0.66, "r²SCAN-D4": 0.54, "B2GP-PLYP-D3(BJ)": 0.65, "CCSD(T)": 0.52}], "agreement": {"margin": 0.05, "all methods": {"on_each_member's_sign": {"agree": 3, "disagree": 0}, "on_each_pair's_order": {"agree": 3, "disagree": 0}}, "PBE0-D3(BJ) against ωB97M-V": {"on_each_member's_sign": {"agree": 3, "disagree": 0}, "on_each_pair's_order": {"agree": 3, "disagree": 0}, "mean_difference": 0.03, "mean_absolute_difference_as_percent_of_the_mean_size": 3.9, "mean_absolute_difference_in_changes_between_members_as_percent_of_their_mean_size": 7.4}, "r²SCAN-D4 against ωB97M-V": {"on_each_member's_sign": {"agree": 3, "disagree": 0}, "on_each_pair's_order": {"agree": 3, "disagree": 0}, "mean_difference": -0.0567, "mean_absolute_difference_as_percent_of_the_mean_size": 3.9, "mean_absolute_difference_in_changes_between_members_as_percent_of_their_mean_size": 4.4}, "B2GP-PLYP-D3(BJ) against ωB97M-V": {"on_each_member's_sign": {"agree": 3, "disagree": 0}, "on_each_pair's_order": {"agree": 3, "disagree": 0}, "mean_difference": 0.00667, "mean_absolute_difference_as_percent_of_the_mean_size": 4.1, "mean_absolute_difference_in_changes_between_members_as_percent_of_their_mean_size": 7.9}, "CCSD(T) against ωB97M-V": {"on_each_member's_sign": {"agree": 3, "disagree": 0}, "on_each_pair's_order": {"agree": 3, "disagree": 0}, "mean_difference": -0.0933, "mean_absolute_difference_as_percent_of_the_mean_size": 6.4, "mean_absolute_difference_in_changes_between_members_as_percent_of_their_mean_size": 4.9}}}]}